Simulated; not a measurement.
{"formula": "Zn2GeSiN4", "space_group": "P2_1", "property": "surface energy and band edges", "of": {"face": "(1 0 0)", "termination": "ZnGeN, with N at 0.20 Å beneath it as cut"}, "method": {"name": "r²SCAN on a slab, with HSE06 for the band edges that are marked so", "program": "dft", "known_error": "In our tests on ten faces, ionisation energies were on average 0.4 eV off in HSE06 and 0.8 in r²SCAN, and up to 1.1 and 1.7 too low (MgO), and seven faces' affinities 0.3 and 0.4 eV off on average, and up to 0.9 and 1.2; the surface energy is untested."}, "notes": ["The band edges are the crystal's own, and leave out the face's states in the gap.", "The cut breaks 12.4 Ge–N (1.84 to 1.86 Å) and 12.4 Zn–N (2.01 to 2.04 Å) bonds per nm², for the two new faces together.", "The slab is bare and stoichiometric. A learned potential (PET-OMat) chose its cut and starting positions, from which r²SCAN relaxed it, with its middle held. A reconstruction may have been missed.", "The remaining notes are on the crystal's structure and ground state.", "The gap in r²SCAN is typically 20 to 30% too narrow, by our tests."], "caution": "Some of these results are doubtful; see the notes after them.", "values": {"surface_energy_J_per_m2": 3.04, "ionisation_energy_eV": 6.25, "electron_affinity_eV": 3.08, "ionisation_energy_hse06_eV": 6.75, "electron_affinity_hse06_eV": 2.59, "gap_at_face_eV": 0.47, "filled_surface_states_above_valence_top_eV": 1.79, "empty_surface_states_below_conduction_bottom_eV": 0.91, "tensile_surface_stress_averaged_over_directions_N_per_m": 3.1, "outer_atoms_move_out_from_slab_middle_A": {"Zn": 0.22, "Ge": 0.21, "N": -0.36}}, "structure": {"cell": {"a": 5.343, "b": 5.098, "c": 6.342, "beta": 90.25}, "sites": [["Zn", "2a", 0.0787, 0, 0.3721], ["Zn", "2a", 0.4106, 0.5009, 0.8788], ["Ge", "2a", 0.4245, 0.503, 0.3704], ["Si", "2a", 0.0742, -0.0011, 0.8786], ["N", "2a", 0.0573, 0.3423, 0.9035], ["N", "2a", 0.091, 0.4007, 0.3482], ["N", "2a", 0.3864, 0.8991, 0.8603], ["N", "2a", 0.4361, 0.8653, 0.3879]], "relaxed_in": "r²SCAN", "starting_structure": "a calculated one from the Materials Project", "slab": {"atoms": 48, "thickness_A": 16.0, "surface_cell": {"a": 5.1, "b": 6.34, "gamma": 90.0}}}, "ground_state": {"method": "r²SCAN", "program": "dft", "energy_above_hull_meV_per_atom": 6, "magnetic_order": "none"}, "notes_on_the_results": {"notes": ["Relaxing forms new N–N bonds of 1.25 Å.", "It moves N atoms by up to 1.2 Å, so the values are of a face that has rearranged, and may no longer end as it was cut.", "The face's states suggest that broken Ge–N bonds are left dangling, and a face that rebonds can have a far lower energy and other band edges.", "Another cut of this face, which the learned potential puts about as low or lower, wasn't calculated to the end or failed a check."]}, "run_times": {"this_property": ["The learned potential PET-OMat, first guess at the structure, which DFT may not use (16 atoms): 14 s on 4 vCPUs (AMD EPYC).", "The learned potential PET-OMat, screening and relaxations of candidate slabs, 4 runs (at most 128 atoms): from 1.9 min (1 face) to 10 min (16 faces) on 16 vCPUs (AMD EPYC), summing to 17 min.", "r²SCAN relaxation in a fixed cell (32 atoms, 12 k-points, cell with vacuum, 5 steps): 47 s on 4 vCPUs (AMD EPYC).", "r²SCAN single point, 4 runs: from 9 s (16 atoms, 4×4×4 k-mesh) to 3.7 min (16 atoms, 1,232 k-points) on 4 vCPUs, summing to 6.0 min.", "r²SCAN relaxation in a fixed cell, 5 runs (cell with vacuum): from 12 s (48 atoms, 12 k-points, 4 steps) to 50 s (80 atoms, 15 k-points, 5 steps) on 16 vCPUs, summing to 2.3 min.", "r²SCAN single point, 11 runs: from 10 s (16 atoms, 216 k-points) to 3.5 min (80 atoms, 77 k-points, cell with vacuum) on 16 vCPUs, summing to 9.3 min.", "r²SCAN single point, 5 runs: from 23 s (16 atoms, 72 k-points) to 58 s (16 atoms, 210 k-points) on 4 vCPUs (Intel Xeon), summing to 3.7 min.", "r²SCAN single point with band energies, 3 runs (cell with vacuum): from 36 s (48 atoms, 16 k-points, bands at 28 k-points) to 86 s (80 atoms, 24 k-points, bands at 22 k-points) on 16 vCPUs, summing to 2.8 min.", "r²SCAN single point with band energies, 2 runs (16 atoms, bands at 1 k-point): 21 s (36 k-points) and 25 s (54 k-points) on 4 vCPUs (Intel Xeon).", "HSE06 single point with band energies (16 atoms, 36 k-points, bands at 3 k-points): 40 s on 16 vCPUs (Intel Xeon).", "HSE06 single point, 3 runs (cell with vacuum): from 41 s (32 atoms, 9 k-points) to 81 s (48 atoms, 8 k-points) on 16 vCPUs, summing to 3.0 min.", "Together these used 10 vCPU-hours.", "These runs were for 5 cuts of its faces together."]}}